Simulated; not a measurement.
{"formula": "Y2In3Ge3", "space_group": "Pmmm", "property": "relaxed structure and formation energy", "method": {"name": "r²SCAN", "program": "dft", "known_error": "On alloys and other crystals with few anions or none in our tests, it missed measured formation enthalpies by 0.05 eV per atom and volumes by 1.5% on average. Its competing phases and elements may have used any of our builds. Put on one zero, their energies agreed within 0.13 meV per atom in nine of ten, but about one magnetic run in fifty ended in another state."}, "notes": ["The hull is built from a list of measured and predicted phases of these elements, in the same method. Most of those were relaxed by a learned potential and then loosely by DFT, which in a few left the potential's cell as it was.", "In our tests the cohesive energies of 22 transition metals missed by 0.4 eV per atom on average, and a compound carries its elements' errors in proportion.", "The states at the Fermi level are averaged over about 0.1 eV.", "A label such as In1 counts that element's sites, in the structure's order.", "The formation energy is relative to hcp Y (ferromagnetic in r²SCAN, unlike the real metal; the moments lower that metal by about 40 meV per Y atom), tetragonal In and diamond Ge.", "Our list of phases has no other structure of this formula, so none was compared."], "values": {"formation_energy_eV_per_atom": -0.442, "energy_above_hull_meV_per_atom": 80, "cohesive_energy_eV_per_atom": 3.83, "band_gap_eV": 0.0, "states_at_fermi_level_per_eV_per_atom": 0.44, "unenhanced_sommerfeld_coefficient_mJ_per_K2_per_mol_of_atoms": 1.04, "density_g_per_cm3": 6.91, "volume_Å3_per_atom": 22.24, "magnetic_order": "none", "dimensions_of_bonding": 3, "is_polar": false, "nearest_neighbours_Å": {"Y–Ge": 3.0, "In–Ge": 3.03, "In–In": 3.12}, "neighbours": {"Y": "6 Ge (2 at 3.00, 2 at 3.09 and 2 at 3.16 Å) and 6 In (4 at 3.24 and 2 at 3.25 Å) [cuboctahedron]", "In1": "4 In at 3.12 Å, 4 Ge at 3.24 Å and 4 Y at 3.25 Å [cuboctahedron]", "In2": "6 Ge (2 at 3.03, 2 at 3.12 and 2 at 3.22 Å), 2 In at 3.12 Å and 4 Y at 3.24 Å", "Ge1": "4 Y at 3.16 Å and 8 In (4 at 3.22 and 4 at 3.24 Å) [cuboctahedron]", "Ge2": "4 Y at 3.00 Å and 4 In at 3.12 Å", "Ge3": "4 In at 3.03 Å and 4 Y at 3.09 Å"}, "shortest_distances_of_other_pairs_Å": {"Ge–Ge": 3.24}, "lowest_mixture_of_other_formulas": [{"formula": "YIn3", "space_group": "Pm-3m", "share_of_atoms": 0.5, "formation_energy_eV_per_atom": -0.528, "structure_is_from": "the Materials Project"}, {"formula": "Y3Ge5", "space_group": "Fdd2", "share_of_atoms": 0.333, "formation_energy_eV_per_atom": -0.774, "structure_is_from": "the Materials Project"}, {"formula": "Ge", "share_of_atoms": 0.167}], "energy_above_that_mixture_meV_per_atom": 80}, "structure": {"cell": {"a": 4.457, "b": 4.71, "c": 8.473}, "sites": [["Y", "2q", 0, 0, 0.2636], ["In", "1e", 0, 0.5, 0], ["In", "2t", 0.5, 0.5, 0.2585], ["Ge", "1b", 0.5, 0, 0], ["Ge", "1d", 0.5, 0, 0.5], ["Ge", "1g", 0, 0.5, 0.5]], "relaxed_in": "r²SCAN", "before_relaxation": {"source": "a guess, made by putting other elements into a known structure and scaling its cell", "space_group": "Pmmm", "cell": {"a": 4.487, "b": 4.492, "c": 8.964}, "sites": [["Y", "2q", 0, 0, 0.252], ["In", "1e", 0, 0.5, 0], ["In", "2t", 0.5, 0.5, 0.249], ["Ge", "1b", 0.5, 0, 0], ["Ge", "1d", 0.5, 0, 0.5], ["Ge", "1g", 0, 0.5, 0.5]]}}, "notes_on_the_results": {"notes": ["DFT reaches this structure both by itself and after a learned potential has taken the relaxation's first steps. No distortion of lower symmetry was looked for, except any that an order of spins or orbitals brings, so the crystal may be unstable against one.", "No lower state came from starting with parallel or opposed spins."]}, "run_times": {"relaxation_and_ground_state": ["The learned potential PET-MAD, first guess at the structure, which DFT may not use (8 atoms): 14 s on 4 vCPUs (AMD EPYC).", "r²SCAN single point, 10 runs (8 atoms): from 8 s (180 k-points, light settings) to 21 s (500 k-points) on 4 vCPUs (AMD EPYC), summing to 2.4 min.", "r²SCAN single point, 2 runs (16 atoms, 108 k-points, spin-polarised, light settings): 16 to 19 s each on 16 vCPUs.", "r²SCAN relaxation, 2 runs (8 atoms, 6 steps): 10 s (216 k-points) and 13 s (500 k-points) on 16 vCPUs (AMD EPYC).", "r²SCAN relaxation (8 atoms, 72 k-points, 7 steps): 17 s on 4 vCPUs (AMD EPYC).", "r²SCAN single point with band energies (8 atoms, 252 k-points, bands at 240 k-points): 11 s on 16 vCPUs (AMD EPYC).", "Together these used 30 vCPU-minutes."]}}